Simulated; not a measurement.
{"formula": "EuIrGe3", "space_group": "I4mm", "property": "formation and cohesive energy", "units": {"formation energy": "eV per atom", "cohesive energy": "eV per atom"}, "notes": ["These energies are for 0 K, without zero-point motion, and without spin–orbit coupling unless their method names it.", "The starting structure is a calculated one from the Materials Project, with 5 atoms in the primitive cell.", "Each ground state has the lowest of a few collinear magnetic orders, which needn't be the real crystal's.", "A method without structure_from relaxed the crystal itself. Its time sums all of its runs on this crystal, with any search of magnetic orders. A method with structure_from starts from that ground state, whose runs its time leaves out, and so does one with relaxed_again_from, which then relaxes the crystal by its own method. Runs on elements and free atoms, which many crystals share, are mostly left out too. Machines differ, so like runs' times can differ severalfold. K-points are counted before symmetry."], "calculated": {"the local density approximation": [{"method": "LDA", "program": "our DFT code", "notes": ["Its PAW files were made for PBE, and in tests two programs' LDA formation energies typically differed by 0.01 eV per atom, and by 0.02 in oxides."], "values": {"formation energy": -0.675}, "magnetic_order": "antiferromagnetic", "vCPU_hours": 0.3, "longest_run": "Our DFT code, LDA single point (10 atoms, 256 k-points, spin-polarised, light settings): 41 s on 4 vCPUs (Intel Xeon)"}], "GGAs": [{"method": "AM05", "program": "VASP 6.6.1", "values": {"formation energy": -0.64}, "magnetic_order": "antiferromagnetic"}, {"method": "BLYP", "program": "our DFT code", "values": {"formation energy": -0.525}, "magnetic_order": "antiferromagnetic", "vCPU_hours": 0.7, "longest_run": "Our DFT code, BLYP single point with band energies (10 atoms, 512 k-points, bands at 264 k-points, spin-polarised): 68 s on 16 vCPUs (AMD EPYC)"}, {"method": "PBE", "program": "our DFT code", "values": {"formation energy": -0.605}, "magnetic_order": "antiferromagnetic, undecided", "vCPU_hours": 0.48, "longest_run": "Our DFT code, PBE single point (10 atoms, 432 k-points, spin-polarised): 47 s on 4 vCPUs (Intel Xeon)"}, {"method": "PBEsol", "program": "our DFT code", "values": {"formation energy": -0.663}, "magnetic_order": "antiferromagnetic", "vCPU_hours": 0.87, "longest_run": "Our DFT code, PBEsol single point with band energies (10 atoms, 512 k-points, bands at 314 k-points, spin-polarised): 1.8 min on 16 vCPUs (Intel Xeon)"}, {"method": "revPBE", "program": "our DFT code", "values": {"formation energy": -0.58}, "magnetic_order": "antiferromagnetic, undecided", "vCPU_hours": 0.59, "longest_run": "Our DFT code, revPBE single point with band energies (10 atoms, 432 k-points, bands at 179 k-points, spin-polarised): 58 s on 16 vCPUs (Intel Xeon)"}, {"method": "RPBE", "program": "our DFT code", "values": {"formation energy": -0.57}, "magnetic_order": "antiferromagnetic, undecided", "vCPU_hours": 0.38, "longest_run": "Our DFT code, RPBE single point (10 atoms, 432 k-points, spin-polarised): 51 s on 4 vCPUs (Intel Xeon)"}], "GGAs with dispersion forces": [{"method": "BEEF-vdW", "program": "VASP 6.6.1", "values": {"formation energy": -0.539}, "magnetic_order": "antiferromagnetic, undecided"}, {"method": "optB86b-vdW", "program": "VASP 6.6.1", "values": {"formation energy": -0.632}, "magnetic_order": "antiferromagnetic"}, {"method": "optB88-vdW", "program": "VASP 6.6.1", "values": {"formation energy": -0.611}, "magnetic_order": "antiferromagnetic, undecided"}, {"method": "PBE+D3", "program": "our DFT code", "values": {"formation energy": -0.649}, "magnetic_order": "antiferromagnetic", "vCPU_hours": 0.78, "longest_run": "Our DFT code, PBE+D3 single point with band energies (10 atoms, 512 k-points, bands at 314 k-points, spin-polarised): 81 s on 16 vCPUs (AMD EPYC)"}, {"method": "rev-vdW-DF2", "program": "VASP 6.6.1", "values": {"formation energy": -0.616}, "magnetic_order": "antiferromagnetic"}, {"method": "revPBE+D3", "program": "our DFT code", "values": {"formation energy": -0.657}, "magnetic_order": "antiferromagnetic", "vCPU_hours": 0.44, "longest_run": "Our DFT code, revPBE+D3 single point (10 atoms, 486 k-points, spin-polarised): 51 s on 4 vCPUs (Intel Xeon)"}, {"method": "rVV10", "program": "VASP 6.6.1", "values": {"formation energy": -0.561}, "magnetic_order": "antiferromagnetic"}, {"method": "vdW-DF-cx", "program": "VASP 6.6.1", "values": {"formation energy": -0.653}, "magnetic_order": "antiferromagnetic"}, {"method": "vdW-DF2", "program": "VASP 6.6.1", "values": {"formation energy": -0.481}, "magnetic_order": "antiferromagnetic, undecided"}, {"method": "vdW-DF3-opt2", "program": "VASP 6.6.1", "values": {"formation energy": -0.619}, "magnetic_order": "antiferromagnetic"}], "meta-GGAs": [{"method": "LAK", "program": "VASP 6.6.1", "values": {"formation energy": -0.537}, "magnetic_order": "antiferromagnetic"}, {"method": "r²SCAN", "program": "our DFT code", "values": {"formation energy": -0.64, "cohesive energy": 4.83}, "magnetic_order": "antiferromagnetic", "vCPU_hours": 1.0, "longest_run": "Our DFT code, r²SCAN single point with band energies (10 atoms, 512 k-points, bands at 314 k-points, spin-polarised): 67 s on 16 vCPUs (AMD EPYC)"}, {"method": "r²SCAN", "program": "VASP 6.6.1", "values": {"formation energy": -0.646, "cohesive energy": 4.83}, "magnetic_order": "antiferromagnetic"}, {"method": "r²SCAN+D3", "program": "our DFT code", "values": {"formation energy": -0.661}, "magnetic_order": "antiferromagnetic", "vCPU_hours": 0.62, "longest_run": "Our DFT code, r²SCAN+D3 single point with band energies (10 atoms, 512 k-points, bands at 314 k-points, spin-polarised): 48 s on 16 vCPUs (AMD EPYC)"}, {"method": "r²SCAN+D4", "program": "our DFT code", "values": {"formation energy": -0.647}, "magnetic_order": "antiferromagnetic", "vCPU_hours": 0.81, "longest_run": "Our DFT code, r²SCAN+D4 single point with band energies (10 atoms, 512 k-points, bands at 314 k-points, spin-polarised): 60 s on 16 vCPUs (AMD EPYC)"}, {"method": "r²SCAN+rVV10", "program": "our DFT code", "values": {"formation energy": -0.658, "cohesive energy": 5.09}, "magnetic_order": "antiferromagnetic", "vCPU_hours": 1.1, "longest_run": "Our DFT code, r²SCAN+rVV10 single point with band energies (10 atoms, 512 k-points, bands at 314 k-points, spin-polarised): 1.8 min on 16 vCPUs (Intel Xeon)"}, {"method": "r²SCAN+rVV10, corrected for spin–orbit coupling", "program": "our DFT code", "structure_from": "r²SCAN+rVV10", "spin_orbit_shift_from": {"formation energy": "r²SCAN+rVV10+SOC in our DFT code"}, "values": {"formation energy": -0.655}, "vCPU_hours": 1.4, "longest_run": "Our DFT code, r²SCAN+rVV10+SOC single point with density of states (10 atoms, 98 k-points, 784-point k-mesh for the density of states): 5.2 min on 16 vCPUs (Intel Xeon)"}, {"method": "r²SCAN, corrected for spin–orbit coupling", "program": "our DFT code", "structure_from": "r²SCAN", "spin_orbit_shift_from": {"formation energy": "r²SCAN+SOC in our DFT code"}, "values": {"formation energy": -0.637}, "vCPU_hours": 1.1, "longest_run": "Our DFT code, r²SCAN+SOC single point with density of states (10 atoms, 98 k-points, 784-point k-mesh for the density of states): 4.1 min on 16 vCPUs (AMD EPYC)"}], "hybrid functionals": [{"method": "B3LYP", "program": "our DFT code", "values": {"formation energy": -0.556}, "magnetic_order": "ferromagnetic, undecided", "vCPU_hours": 9.8, "longest_run": "Our DFT code, B3LYP relaxation (10 atoms, 64 k-points, spin-polarised, 5 steps): 17 min on 16 vCPUs (AMD EPYC)", "notes_on_the_results": {"notes": ["Its formation energy is from distorted bcc Eu (space group Cmme, antiferromagnetic in the lowest state that our search found in B3LYP), fcc Ir (space group Fm-3m) and Ge (space group Fd-3m)."]}}, {"method": "HSE06", "program": "our DFT code", "values": {"formation energy": -0.62}, "magnetic_order": "ferromagnetic, undecided", "vCPU_hours": 9.1, "longest_run": "Our DFT code, HSE06 relaxation (10 atoms, 64 k-points, spin-polarised, 4 steps): 13 min on 16 vCPUs (AMD EPYC)", "notes_on_the_results": {"notes": ["Its formation energy is from distorted bcc Eu (space group Cmme, antiferromagnetic in the lowest state that our search found in HSE06), fcc Ir (space group Fm-3m) and Ge (space group Fd-3m)."]}}, {"method": "HSE06+D3", "program": "our DFT code", "values": {"formation energy": -0.696}, "magnetic_order": "ferromagnetic, undecided", "vCPU_hours": 9.1, "longest_run": "Our DFT code, HSE06+D3 relaxation (10 atoms, 64 k-points, spin-polarised, 5 steps): 18 min on 16 vCPUs (AMD EPYC)", "notes_on_the_results": {"notes": ["Its formation energy is from distorted bcc Eu (space group Cmme, antiferromagnetic in the lowest state that our search found in HSE06+D3), fcc Ir (space group Fm-3m) and Ge (space group Fd-3m)."]}}, {"method": "HSEsol", "program": "our DFT code", "values": {"formation energy": -0.656}, "magnetic_order": "antiferromagnetic, undecided", "vCPU_hours": 8.5, "longest_run": "Our DFT code, HSEsol relaxation (10 atoms, 64 k-points, spin-polarised, 4 steps): 13 min on 16 vCPUs (AMD EPYC)", "notes_on_the_results": {"notes": ["Its formation energy is from distorted bcc Eu (space group Cmme, antiferromagnetic in the lowest state that our search found in HSEsol), fcc Ir (space group Fm-3m) and Ge (space group Fd-3m)."]}}, {"method": "PBE0", "program": "our DFT code", "values": {"formation energy": -0.618}, "magnetic_order": "ferromagnetic, undecided", "vCPU_hours": 10, "longest_run": "Our DFT code, PBE0 relaxation (10 atoms, 64 k-points, spin-polarised, 4 steps): 19 min on 16 vCPUs (AMD EPYC)", "notes_on_the_results": {"notes": ["Its formation energy is from distorted bcc Eu (space group Cmme, antiferromagnetic in the lowest state that our search found in PBE0), fcc Ir (space group Fm-3m) and Ge (space group Fd-3m)."]}}, {"method": "r²SCAN0", "program": "our DFT code", "values": {"formation energy": -0.643}, "magnetic_order": "ferromagnetic, undecided", "vCPU_hours": 13, "longest_run": "Our DFT code, r²SCAN0 relaxation (10 atoms, 64 k-points, spin-polarised, 5 steps): 19 min on 16 vCPUs (AMD EPYC)", "notes_on_the_results": {"notes": ["Its formation energy is from distorted bcc Eu (space group Cmme, antiferromagnetic in the lowest state that our search found in r²SCAN0), fcc Ir (space group Fm-3m) and Ge (space group Fd-3m)."]}}, {"method": "r²SCANh", "program": "our DFT code", "values": {"formation energy": -0.639}, "magnetic_order": "antiferromagnetic, undecided", "vCPU_hours": 11, "longest_run": "Our DFT code, r²SCANh relaxation (10 atoms, 64 k-points, spin-polarised, 4 steps): 13 min on 16 vCPUs (AMD EPYC)", "notes_on_the_results": {"notes": ["Its formation energy is from distorted bcc Eu (space group Cmme, antiferromagnetic in the lowest state that our search found in r²SCANh), fcc Ir (space group Fm-3m) and Ge (space group Fd-3m)."]}}, {"method": "HSE06, corrected for spin–orbit coupling", "program": "our DFT code", "structure_from": "HSE06", "spin_orbit_shift_from": {"formation energy": "r²SCAN+SOC in our DFT code"}, "values": {"formation energy": -0.618}, "vCPU_hours": 0.26, "longest_run": "Our DFT code, r²SCAN+SOC single point with density of states (5 atoms, 243 k-points, 1,944-point k-mesh for the density of states): 58 s on 16 vCPUs (AMD EPYC)", "notes_on_the_results": {"notes": ["Its formation energy is from distorted bcc Eu (space group Cmme, antiferromagnetic in the lowest state that our search found in HSE06), fcc Ir (space group Fm-3m) and Ge (space group Fd-3m)."]}}]}, "without_a_value": [{"methods": ["SCAN in VASP"], "why": "Our set-up doesn't run it."}, {"methods": ["revTPSS in VASP"], "why": "Our set-up doesn't run it."}, {"methods": ["MS2 in VASP"], "why": "Our set-up doesn't run it."}, {"methods": ["OFR2 in VASP"], "why": "Our set-up doesn't run it."}]}